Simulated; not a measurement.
{"formula": "NbWMo", "space_group": "P3m1", "property": "electric field gradients and quadrupole couplings", "method": {"name": "r²SCAN", "program": "dft", "known_error": "In our tests on 74 crystals, 83 quadrupole couplings of various elements lay typically 10% from the measured ones, and within 25% four times in five, though small ones can be far off."}, "notes": ["The gradients are for atoms at rest. Vzz is the tensor's principal value of largest size. A coupling is the size of eQVzz/h, for the isotope's tabulated quadrupole moment Q (Stone, IAEA, INDC(NDS)-0833, 2021).", "Spin–orbit coupling is left out, which can move the gradients at and beside W. In our tests it moved some heavy elements' by next to nothing, and Bi's in Bi₂Se₃ by over half.", "We haven't compared a gradient at W with measurement, so the known error doesn't cover it."], "caution": "Some of these results are doubtful; see the notes after them.", "structure": {"cell": {"a": 4.522, "c": 2.776}, "sites": [["Nb", "1a", 0, 0, 0], ["W", "1b", "1/3", "2/3", 0.3474], ["Mo", "1c", "2/3", "1/3", 0.6707]], "relaxed_in": "r²SCAN", "starting_structure": "a calculated one from the Alexandria database"}, "values": {"sites": {"Nb": {"Vzz_1e21_V_per_m2": 2.33, "asymmetry": 0.0, "Vzz_axis": "along c (towards a neighbouring Nb)", "isotope": "93Nb", "quadrupole_coupling_size_MHz": 18.0, "highest_NQR_line_MHz": 3.0}, "W": {"Vzz_1e21_V_per_m2": -3.92, "asymmetry": 0.0}, "Mo": {"Vzz_1e21_V_per_m2": 0.0}}}, "ground_state": {"method": "r²SCAN", "program": "dft", "energy_above_hull_meV_per_atom": 35, "magnetic_order": "none"}, "notes_on_the_results": {"notes": ["By Löwdin's projections, Nb's d orbitals hold 4.36 electrons, and dxy + dx²−y² − (dxz + dyz)/2 − dz² is −0.05, with z along the axis of Vzz. These counts move charge from anions to cations, so they compare only between sites with like neighbours, and to about 0.03 electron. A positive imbalance makes Vzz more positive, but uneven p orbitals, which aren't counted, often outweigh it.", "At Mo, Vzz is under 0.005 in size, and is counted as zero.", "At W, a coarser mesh of k-points may change the gradient by up to a quarter, or by 0.04 × 10²¹ V/m² where it is small.", "The remaining notes are on the crystal's structure and ground state.", "Another structure of this formula, one from Alexandria in space group I4mm, lies 20 meV per atom below the crystal."]}, "run_times": {"this_property": ["r²SCAN single point with electric field gradients (3 atoms, 25,000 k-points): 32 s on 16 vCPUs (Intel Xeon).", "r²SCAN single point with electric field gradients (3 atoms, 7,776 k-points): 40 s on 4 vCPUs (Intel Xeon).", "r²SCAN single point (3 atoms, 4,608 k-points): 57 s on 4 vCPUs (Intel Xeon).", "Together these used 15 vCPU-minutes."]}}